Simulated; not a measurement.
{"formula": "ZnNi2Se3", "space_group": "P-3m1", "property": "orbital make-up of the electronic states", "method": {"name": "r²SCAN, with Löwdin's projections of the states", "program": "our DFT code", "known_error": "In our tests on 61 crystals, our DFT code and VASP agreed within 0.05 eV on a centre and 1 point on a share nine times in ten, but another choice of orbitals often changes a share by 10 to 60% of itself, and typically moves a centre by 0.1 eV, or by 0.3 for an early metal's d and 0.7 for a metal's p."}, "notes": ["Our DFT code projects the states on free atoms' orbitals, made orthogonal by Löwdin's method, and our own script averages over energy, so counts and shares are approximate.", "A shell's centre is the mean energy of the middle 80% of its filled states, over all its element's atoms, and its marks are the means around their 10% and 90% points. Its count includes its share of the bonds, so a formally empty shell has one too.", "In our tests against measurement (in arXiv:1505.05245 and arXiv:2007.11150), r²SCAN put the d states of Zn and Cd 1.6 to 3.2 eV too high.", "Energies are from the Fermi level, and states are counted down to −12 eV, or −17 for Zn 3d and Se 4p. A shell may have gaps between its marks, so its centre is a mean and needn't be a level. Weight in a distant band can pull a mark far out, and the centre too.", "Densities of states are of both spins, and are converged to about 5%, except beside narrow peaks and in dips. Those at the Fermi level are averaged over about 0.1 eV, so beside a steep edge they take in its tail.", "The rest of the states lies in shells that aren't named, such as most elements' outer s, or in no orbital, as between the atoms. Most metals' empty p shells aren't projected on, so their neighbours' counts and shares take in part of that weight.", "These states are calculated without spin–orbit coupling, which would split Se 4p."], "structure": {"cell": {"a": 6.998, "c": 4.944}, "sites": [["Zn", "2d", "1/3", "2/3", 0.3425], ["Ni", "1a", 0, 0, 0], ["Ni", "3e", 0.5, 0, 0], ["Se", "6i", 0.1746, 0.8254, 0.7578]], "relaxed_in": "r²SCAN", "starting_structure": "a guess, made by putting other elements into a structure that a learned potential had relaxed, and scaling its cell"}, "values": {"filled_shells": {"Zn 3d": {"electrons_per_atom": 10.0, "centre_eV": -7.36, "lower_mark_eV": -7.5, "upper_mark_eV": -7.2}, "Ni 3d": {"electrons_per_atom": 8.7, "centre_eV": -2.43, "lower_mark_eV": -4.3, "upper_mark_eV": -1.4}, "Se 4p": {"electrons_per_atom": 4.5, "centre_eV": -3.95, "lower_mark_eV": -6.5, "upper_mark_eV": -1.3}}, "states_at_the_fermi_level_per_eV_per_atom": 0.17, "mean_states_per_eV_per_atom_in_ranges_from_the_fermi_level": {"−1.5 to 0 eV": 0.51, "−0.3 to 0 eV": 0.15, "0 to 0.3 eV": 0.33, "0 to 1.5 eV": 0.48}, "shares_at_the_fermi_level_percent": {"Se 4p": 38, "Ni 3d": 34, "the rest": 27}, "states_at_the_fermi_level_per_eV_per_atom_of_its_element": {"Zn 3d": 0.003, "Ni 3d": 0.17, "Se 4p": 0.13}}, "ground_state": {"method": "r²SCAN", "program": "our DFT code", "energy_above_hull_meV_per_atom": 194, "magnetic_order": "none"}, "notes_on_the_results": {"notes": ["Within 1.5 eV of the Fermi level the density of states, per eV and atom and averaged over about 0.1 eV, is highest (1.43) at the lower end of that range. Within 1.5 eV of the Fermi level it is lowest (0.14) at −0.75 eV."]}, "run_times": {"this_property": ["Our DFT code, r²SCAN single point with density of states (12 atoms, 252 k-points, 1,573-point k-mesh for the density of states): 27 s on 16 vCPUs (AMD EPYC)."]}}